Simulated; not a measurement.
{"formula": "Na3PbIn3O8", "space_group": "R-3m", "property": "relaxed structure and formation energy", "method": {"name": "r²SCAN", "program": "our DFT code", "known_error": "On oxides and halides in our tests, it missed measured formation enthalpies by 0.07 eV per atom and volumes by 1% on average. Its competing phases and elements may have used any of our builds. Put on one zero, their energies agreed within 0.13 meV per atom in nine of ten, but about one magnetic run in fifty ended in another state."}, "notes": ["A learned potential took the relaxation's first steps, and DFT finished it. No distortion of lower symmetry was looked for, except any that an order of spins or orbitals brings, so the crystal may be unstable against one.", "The values with spin–orbit coupling rest on a further run, with no atom moved. All the others leave it out. In our tests on six compounds, our DFT code and VASP differed by 0.01 eV per atom on average in the coupling's effect on the formation energy.", "The hull is built from a list of measured and predicted phases of these elements, in the same method. Most of those were relaxed by a learned potential and then loosely by DFT, which in a few left the potential's cell as it was.", "Without spin–orbit coupling, which lowers free atoms of Tl, Pb, Bi and Po, the cohesive energy is too high.", "A label such as O1 counts that element's sites, in the structure's order.", "The formation energy is relative to bcc Na, fcc Pb, tetragonal In and O₂ molecules.", "Our list of phases has no other structure of this formula, so none was compared.", "The gap of an oxide of Zn, Cd, In or tetravalent Sn in r²SCAN is often half the real one."], "structure": {"cell": {"a": 6.518, "c": 16.522}, "sites": [["Na", "9d", 0.5, 0, 0.5], ["Pb", "3a", 0, 0, 0], ["In", "9e", 0.5, 0, 0], ["O", "6c", 0, 0, 0.2637], ["O", "18h", 0.1643, 0.8357, 0.0692]], "relaxed_in": "r²SCAN", "before_relaxation": {"source": "a calculated one from the Alexandria database", "space_group": "R-3m", "cell": {"a": 6.6, "c": 16.862}, "sites": [["Na", "9d", 0.5, 0, 0.5], ["Pb", "3a", 0, 0, 0], ["In", "9e", 0.5, 0, 0], ["O", "6c", 0, 0, 0.2641], ["O", "18h", 0.164, 0.836, 0.0692]]}}, "values": {"formation_energy_eV_per_atom": -1.68, "energy_above_hull_meV_per_atom": 36, "cohesive_energy_eV_per_atom": 4.08, "band_gap_eV": 2.17, "gap_is_direct": true, "least_direct_gap_eV": 2.17, "density_g_per_cm3": 6.14, "volume_Å3_per_atom": 13.51, "magnetic_order": "none", "formation_energy_with_spin_orbit_eV_per_atom": -1.664, "band_gap_with_spin_orbit_eV": 2.15, "least_direct_gap_with_spin_orbit_eV": 2.15, "dimensions_of_bonding": 3, "is_polar": false, "nearest_neighbours_Å": {"Pb–O": 2.18, "In–O": 2.21, "Na–O": 2.47}, "neighbours": {"Na": "6 O at 2.47 Å [NaO₆ octahedron, angles 81 to 99°]", "Pb": "6 O at 2.18 Å [PbO₆ octahedron, angles 85 to 95°]", "In": "6 O at 2.21 Å [InO₆ octahedron, angles 83 to 97°]", "O1": "3 In at 2.21 Å and 3 Na at 2.47 Å", "O2": "1 Pb at 2.18 Å, 2 In at 2.21 Å and 2 Na at 2.47 Å"}, "shortest_distances_of_other_pairs_Å": {"Na–Na": 3.26, "Pb–In": 3.26, "In–In": 3.26, "Na–Pb": 3.34, "Na–In": 3.34}, "lowest_mixture_of_other_formulas": [{"formula": "Na2PbO3", "space_group": "C2/c", "share_of_atoms": 0.4, "formation_energy_eV_per_atom": -1.494, "structure_is_from": "the Materials Project"}, {"formula": "In2O3", "space_group": "Ia-3", "share_of_atoms": 0.333, "formation_energy_eV_per_atom": -1.851, "structure_is_from": "the Materials Project"}, {"formula": "NaInO2", "space_group": "R-3m", "share_of_atoms": 0.267, "formation_energy_eV_per_atom": -1.88, "structure_is_from": "the Materials Project"}], "energy_above_that_mixture_meV_per_atom": 36}, "notes_on_the_results": {"notes": ["Through its 6 O, Na shares edges with 4 Na, 2 Pb and 4 In, and corners with 6 In. Through its 6 O, Pb shares edges with 6 Na and 6 In. Through its 6 O, In shares edges with 4 Na, 2 Pb and 4 In, and corners with 6 Na.", "No moments survive from a start with parallel spins.", "The band gap is direct, at Γ."]}, "run_times": {"relaxation_and_ground_state": ["The learned potential PET-MAD, first guess at the structure, which DFT may not use (15 atoms): 11 s on 4 vCPUs (AMD EPYC).", "Our DFT code, r²SCAN single point, 3 runs (15 atoms): from 9 s (3×3×3 k-mesh) to 20 s (4×4×4 k-mesh, spin-polarised) on 4 vCPUs (Intel Xeon), summing to 43 s.", "Our DFT code, r²SCAN relaxation (15 atoms, 4×4×4 k-mesh, 5 steps): 25 s on 4 vCPUs (Intel Xeon).", "Our DFT code, r²SCAN single point with band energies, 2 runs (15 atoms, 4×4×4 k-mesh): 7 s (bands at 3 k-points) and 29 s (bands at 50 k-points) on 4 vCPUs (Intel Xeon).", "Our DFT code, r²SCAN+SOC single point with band energies (15 atoms, 3×3×3 k-mesh, bands at 9 k-points): 10 s on 16 vCPUs (Intel Xeon).", "Together these used 10 vCPU-minutes."]}}